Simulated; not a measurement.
{"formula": "Ac2ClF5", "space_group": "Immm", "property": "relaxed structure and formation energy", "method": {"name": "r²SCAN", "program": "dft", "known_error": "On oxides and halides in our tests, it missed measured formation enthalpies by 0.07 eV per atom and volumes by 1% on average."}, "notes": ["A learned potential took the relaxation's first steps, and DFT finished it. No distortion of lower symmetry was looked for, except any that an order of spins or orbitals brings, so the crystal may be unstable against one.", "The values with spin–orbit coupling rest on a further run, with no atom moved. All the others leave it out.", "The hull is built from a list of measured and predicted phases of these elements, in the same method. Most of those were relaxed by a learned potential and then loosely by DFT, which in a few left the potential's cell as it was.", "A label such as F1 counts that element's sites, in the structure's order.", "The formation energy is relative to fcc Ac, Cl₂ molecules and F₂ molecules.", "Our list of phases has no other structure of this formula, so none was compared.", "Actinium has no stable isotope, so this crystal is radioactive.", "The gap of a halide in r²SCAN is typically 25 to 35% too narrow, by our tests."], "values": {"formation_energy_eV_per_atom": -4.246, "energy_above_hull_meV_per_atom": 51, "cohesive_energy_eV_per_atom": 5.84, "band_gap_eV": 6.64, "gap_is_direct": true, "least_direct_gap_eV": 6.64, "density_g_per_cm3": 6.28, "volume_Å3_per_atom": 19.33, "magnetic_order": "none", "formation_energy_with_spin_orbit_eV_per_atom": -4.241, "band_gap_with_spin_orbit_eV": 6.64, "least_direct_gap_with_spin_orbit_eV": 6.64, "dimensions_of_bonding": 3, "is_polar": false, "nearest_neighbours_Å": {"Ac–F": 2.35, "Ac–Cl": 3.29}, "neighbours": {"Ac": "7 F (1 at 2.35, 2 at 2.53 and 4 at 2.55 Å) and 2 Cl at 3.29 Å", "Cl": "4 Ac at 3.29 Å", "F1": "2 Ac at 2.35 Å (180° apart)", "F2": "3 Ac (1 at 2.53 and 2 at 2.55 Å)"}, "lowest_mixture_of_other_formulas": [{"formula": "AcF3", "space_group": "P6_3cm", "share_of_atoms": 0.833, "formation_energy_eV_per_atom": -4.577, "structure_is_by_analogy": true}, {"formula": "AcCl3", "space_group": "P6_3/m", "share_of_atoms": 0.167, "formation_energy_eV_per_atom": -2.89, "structure_is_from": "the Materials Project"}], "energy_above_that_mixture_meV_per_atom": 51}, "structure": {"cell": {"a": 4.203, "b": 7.548, "c": 9.749}, "sites": [["Ac", "4i", 0, 0, 0.2591], ["Cl", "2b", 0, 0.5, 0.5], ["F", "2c", 0.5, 0.5, 0], ["F", "8l", 0, 0.3215, 0.1875]], "relaxed_in": "r²SCAN", "before_relaxation": {"source": "a calculated one from the Alexandria database", "space_group": "Immm", "cell": {"a": 4.225, "b": 7.598, "c": 9.802}, "sites": [["Ac", "4i", 0, 0, 0.2593], ["Cl", "2b", 0, 0.5, 0.5], ["F", "2c", 0.5, 0.5, 0], ["F", "8l", 0, 0.3215, 0.1886]]}}, "notes_on_the_results": {"notes": ["Through its 2 Cl and 7 F, Ac shares faces with 2 Ac, edges with 5 Ac, and corners with 3 Ac.", "No moments survive from a start with parallel spins.", "The band gap is direct, at Γ. The valence bands are as high at a point near k = (0.29, 0, 0), to within 0.01 eV. Here k is in the reciprocal axes of the conventional cell."]}, "run_times": {"relaxation_and_ground_state": ["The learned potential PET-MAD, first guess at the structure, which DFT may not use (8 atoms): 11 s on 4 vCPUs (Intel Xeon).", "r²SCAN single point, 3 runs (8 atoms): from 8 s (45 k-points) to 27 s (72 k-points, spin-polarised) on 4 vCPUs (Intel Xeon), summing to 55 s.", "r²SCAN relaxation (8 atoms, 72 k-points, 5 steps): 30 s on 4 vCPUs (Intel Xeon).", "r²SCAN single point with band energies, 2 runs (8 atoms, 72 k-points): 11 s (bands at 12 k-points) and 17 s (bands at 77 k-points) on 4 vCPUs (Intel Xeon).", "r²SCAN+SOC single point with band energies (8 atoms, 45 k-points, bands at 10 k-points): 56 s on 4 vCPUs (Intel Xeon).", "Together these used 12 vCPU-minutes."]}}